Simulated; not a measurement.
{"material": "amorphous Ga₂₂Se₇₈", "nominal_atomic_percent": {"Ga": 22.0, "Se": 78.0}, "how_its_cells_were_made": "A learned potential (a NEP) cooled 6 melts of about 100 atoms (starting temperature 1200 K) at 0.7 K/ps, under 0.3 GPa, and another, PET-MAD, annealed them. VASP, in r²SCAN+rVV10 without spin, then relaxed each glass's atoms and volume at 0 K. The melts were cooled under a load, which was chosen to bring six trial glasses near their measured densities. So fast a quench leaves more disorder than a real glass has, and the composition may really crystallise or unmix.", "cell": "Number 5 of 6. One cell's values scatter about the glass's.", "atoms_in_the_cell": {"Ga": 22, "Se": 78}, "structure": {"method": "A learned potential's quench, last relaxed in r²SCAN+rVV10 by our DFT code.", "cubic_cell_side_angstrom": 14.205, "positions_angstrom": {"Ga": [[13.02, 13.65, 8.95], [5.61, 3.52, 5.18], [0.99, 2.32, 7.29], [8.62, 3.39, 12.1], [7.74, 2.28, 7.92], [11.05, 8.47, 3.29], [5.85, 1.79, 11.05], [2.98, 10.34, 6.54], [9.51, 1.8, 5.24], [10.33, 3.11, 2.0], [13.84, 13.99, 11.96], [0.67, 5.81, 8.71], [11.15, 11.98, 10.78], [8.14, 0.46, 2.23], [12.77, 7.46, 11.49], [10.21, 5.68, 13.47], [4.21, 1.52, 7.85], [11.53, 2.88, 7.77], [14.03, 7.64, 2.78], [6.22, 14.19, 5.25], [13.83, 10.16, 5.31], [11.44, 5.96, 8.05]], "Se": [[4.54, 11.37, 8.12], [0.75, 1.8, 12.63], [6.63, 7.58, 1.02], [9.51, 6.62, 2.92], [9.7, 13.3, 0.98], [5.39, 2.64, 13.29], [3.86, 10.35, 10.1], [1.56, 3.79, 5.44], [3.09, 10.73, 0.39], [5.85, 13.98, 1.53], [3.6, 6.71, 6.88], [1.65, 6.94, 12.1], [2.96, 12.48, 12.9], [9.62, 10.12, 4.33], [8.51, 13.91, 4.52], [11.12, 5.42, 1.57], [7.77, 8.61, 4.44], [1.02, 10.78, 3.33], [4.73, 3.78, 7.43], [0.15, 2.12, 0.67], [12.88, 12.87, 3.16], [6.22, 9.19, 2.74], [0.81, 10.18, 7.36], [9.54, 8.96, 8.65], [13.55, 12.52, 13.84], [3.8, 8.93, 13.36], [12.48, 8.83, 1.44], [11.27, 1.94, 0.11], [11.86, 11.54, 8.57], [2.37, 0.43, 6.93], [0.53, 3.51, 9.32], [1.31, 5.95, 6.25], [8.42, 11.41, 1.51], [7.26, 14.17, 11.59], [4.27, 4.51, 2.04], [7.29, 9.61, 8.67], [11.62, 0.16, 10.92], [7.99, 3.63, 5.91], [9.04, 11.1, 11.53], [12.07, 11.9, 5.12], [2.08, 13.81, 2.31], [11.09, 3.44, 12.46], [12.3, 10.85, 12.78], [4.11, 8.47, 5.52], [4.9, 1.54, 4.08], [11.98, 4.6, 6.19], [14.0, 5.54, 12.26], [7.88, 5.3, 13.27], [6.3, 0.28, 7.71], [11.41, 2.11, 3.87], [7.95, 1.38, 13.37], [6.37, 11.99, 0.46], [3.61, 1.44, 10.29], [7.26, 3.5, 10.0], [10.93, 4.27, 9.64], [2.2, 1.88, 1.81], [3.34, 12.0, 4.8], [6.19, 8.89, 13.37], [7.75, 11.71, 9.66], [9.43, 7.12, 7.27], [0.39, 5.35, 2.3], [7.97, 2.83, 1.98], [3.37, 3.95, 10.35], [2.48, 5.82, 1.31], [13.12, 7.46, 8.95], [9.83, 1.13, 7.61], [10.51, 7.59, 12.09], [4.8, 11.98, 11.59], [13.09, 1.07, 7.11], [12.87, 7.95, 4.97], [0.61, 13.84, 4.16], [2.63, 6.72, 9.91], [3.97, 4.4, 12.56], [2.0, 8.73, 2.86], [14.12, 9.37, 12.08], [5.68, 11.85, 4.92], [5.42, 5.49, 3.83], [0.86, 13.22, 10.07]]}}, "density": {"method": "The volume that VASP's r²SCAN+rVV10 gave after the learned potential's quench.", "known_error": "It was about 4% under the measured density in 32 chalcogenide glasses and films.", "g_per_cm3": 4.46}, "thermal_conductivity": {"method": "Calculated by the harmonic theory of Allen and Feldman, in r²SCAN+rVV10 without spin, by our plane-wave PAW DFT code. That relaxed the cell's atoms again at its volume, to 0.003 eV/Å, and found its force constants by perturbation theory, at 420 eV and Γ. They were interpolated to 4×4×4 wavevectors. The long-ranged forces of the Born charges are left out in this cell, where the filled and empty levels at that k-point, which may be a defect's, lie within 0.5 eV, and the levels there are smeared by 0.05 eV. A mode's diffusivity sums its couplings to the others by the heat flux, and we gave that sum's delta function a Gaussian's standard deviation of 0.38 meV, which is four spacings of the lower half of the modes. The modes have Bose–Einstein statistics, and the structure is frozen at every temperature. Anharmonicity, the long free paths of sound waves, any electrons' heat and a film's interfaces are left out.", "known_error": "It usually reads low, and it failed its check on changes. For about 35 chalcogenide glasses and films at room temperature, it gave a median of about 0.75 of the measured value, and 0.6 to 1.15 for eight in ten. Most bulk selenides read about 0.7, as did Ge₂Sb₂Te₅, the best-measured film, while one laboratory's films and two Te-rich glasses mostly read high. It followed the changes among bulk Ge–Ga–Se glasses, but among like tellurides it did worse than assuming none. Other temperatures are unchecked, and many such glasses soften or crystallise below 600 K.", "at_300_k_w_per_m_k": 0.149, "along_x_y_and_z_at_300_k_w_per_m_k": [0.164, 0.142, 0.142], "by_temperature_w_per_m_k": {"100 K": 0.135, "150 K": 0.143, "200 K": 0.146, "250 K": 0.148, "300 K": 0.149, "400 K": 0.15, "500 K": 0.15, "600 K": 0.151}}, "run_times": ["r²SCAN+rVV10 relaxation, perturbation theory and Allen–Feldman sums in our DFT code (100 atoms): 3,343 s on 16 vCPUs (AMD EPYC)."]}